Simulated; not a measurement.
{"defect": "a vacancy of O", "place": "4.4 Å into the amorphous SiO₂ from interface 2, the C face, (000-1), of 4H-SiC under SiO₂", "stack": "SiO₂ on the polar faces of 4H-SiC (model 3)", "series": ["the O vacancy in a stack of SiO₂ on the polar faces of 4H-SiC (model 3), by its depth at interface 2, the C face, (000-1), of 4H-SiC under SiO₂"], "model": "The clean cell has 280 atoms and is 11.1 × 11.1 Å in the plane. It repeats 15 Å of 4H-SiC and 12 Å of amorphous SiO₂, with no vacuum. In the plane the 4H-SiC has r²SCAN's lattice constant (a = 3.078 Å). The film is one small, fully bonded network of about 2.2 g/cm³, which stands in for the glass. Interface 1 has 11 Si–O bonds to the film, with one C adatom on a hollow between three Si (the H3 site). Interface 2 has six C–Si and three C–O bonds to the film. The cell is one of 48 networks that were annealed by switching bonds under a model of springs, with eight H atoms on chosen sorts of site. The learned potential PET-MAD relaxed the lowest, and r²SCAN chose among eight for a low energy, a clean gap, a small field in the channel and a usual density. The cell was aged until 47 anneals and pushes with PET-MAD proposed nothing that r²SCAN put 0.01 eV lower. r²SCAN then relaxed its atoms and its period. A real interface has many local structures, and this is only one.", "method": "Plane-wave PAW DFT in our DFT code, with waves that fade out about a cutoff of 510 eV and end at 561, the one k-point (¼, ¼, ¼) and 0.01 eV of Gaussian smearing. The meta-GGA r²SCAN and the screened hybrid HSE06 each relaxed all the atoms, at a fixed lattice. The learned potential PET-MAD, which knows no charge, relaxed 48 starts near this site and proposed 12 forms. Rough neutral single points, and then the relaxed states' orbitals, suggested which charges could be stable with the Fermi level between about -1.6 and 4.7 eV on HSE06's scale below. No charge past ±4 was tried, nor past ±2 in a cell that differs from the clean one only by an O atom or an added H. r²SCAN relaxed the likeliest forms, and some that were built by rule, with the charge +2, +1 or 0. In each charge that it held, it also relaxed any new form among the lowest two that another learned potential found from those forms and 32 or more distortions. That search had two rounds, whose starts and forms are counted together, repeats included. The second had more and other distortions, and handed up to twice as many forms to r²SCAN. HSE06 relaxed the lowest of them and further starts, with the charge +2, +1 or 0. Each charge's lowest state was then solved again, in every functional, with a free spin and a search for lower electronic states. A charge counts only if it stays at the defect. Its periodic images are removed by this study's own solution of Komsa and Pasquarello's model, with a Gaussian charge and a fitted dipole between layers of calculated permittivity, lined up at the far atoms. As a check, HSE06 relaxed each state again in a cell of twice the area, without that search. A layer's band edges are calculated apart, in the same functional on a k-mesh, and lined up by the potential at its inner atoms. They are the bulk material's, and lack a thin layer's confinement, though a monolayer's are those of the lone sheet. A crystal's have r²SCAN's shift from spin–orbit coupling, which nothing else has, and a glass's lie in the tails of its bands. No energy has vibrations or temperature.", "known_errors": "Against 10 measured levels of dangling bonds at Si and SiC under SiO₂, HSE06 was 0.58 eV off on average (28% of the gap). That failed our check, as it did no better between like cases than predicting no change. On Si its +1/0 levels were on average 0.31 eV too low (28%), and its 0/−1 levels 0.13 eV too high (12%). On SiC those of a C adatom over a second-layer C, which may not be the measured centre, were 2.01 eV too high (62%). On the hollow site, which was tried afterwards, its +1/0 level was 0.43 eV too low (13%), and its 0/−1 level 0.92 eV too high (28%). Against 46 measured levels of main-group defects in bulk crystals, placed in the middle of such stacks' channels, HSE06 gave a value for 43, and was 0.13 eV off on average (7% of the gap). That missed our marks, but beat predicting no change between like cases. Against 24 measured levels of transition metals placed likewise, HSE06 was 0.18 eV off on average (13% of the gap). That passed our check. Against 9 measured levels in insulators, which are less surely assigned, HSE06 gave a value for 7, and was 0.54 eV off on average (8% of the insulator's calculated gap), mostly too low. That missed our marks, but beat predicting no change between like cases. Against 36 measured valence offsets at insulators, HSE06 was 0.73 eV off on average (36% of their size), mostly too low. That missed our marks, but beat predicting no change between like cases. HSE06's isotropic hyperfine couplings were a median of 22% from 9 measured ones. That missed our marks, but beat predicting no change between like cases. This stack's HSE06 barrier for holes from 4H-SiC into amorphous SiO₂, at its (0001) face, is 0.30 eV (11%) under the median of 4 laboratories' measurements, which span 1.1 eV. This stack's HSE06 barrier for electrons from the valence edge of 4H-SiC into amorphous SiO₂, at its (0001) face, is 1.05 eV (18%) under one laboratory's measurement. A 4×4 k-mesh moved r²SCAN's formation energies of seven defects by up to 0.03 eV (about 1%) in a stack on Si that is 12 Å wide, and a Si vacancy's by 0.18 eV (about 5%) in one of 11 Å. The search for forms had one round unless the method says two, and it can miss a lower one, above all in a glass. After one round, a harder search put some charge over 0.1 eV lower in r²SCAN in 18 of 70 random defects, by 0.55 eV on average (19% of those formation energies) and up to 1.3. After two, a third round did so in 8 of 50 others, by 0.47 eV on average (23% of those formation energies) and up to 1.0. A state with fewer than two unpaired electrons had our DFT code's light search for lower electronic states, and its standard one lowered none of 180 such states. In 139 defects, VASP's r²SCAN levels on the same structures differed by 0.02 eV on average (0.8% of the first layer's HSE06 gap).", "notes": ["The defect may have further levels in its own layer's wider gap, since a charge whose orbital lies in the bands of 4H-SiC can't be kept on it here.", "At a level outside the gap of 4H-SiC, one of the two charges would in time give its carrier to those bands. It stays at the defect here, since this thin cell's gap is wider or its own atoms hold it."], "conventions": "Edges, levels and orbitals count from each functional's own valence edge of 4H-SiC, where that layer comes nearest to the defect. A formation energy has the Fermi level there, and exchanges atoms with O₂ molecules. Atoms keep their numbers in the clean stack. The near atoms' places count from the defect's centre, with z across the layers. Each is at its periodic image nearest that, so a bond may cross the cell's edge. An IAO charge is an atom's charge in our DFT code's intrinsic atomic orbitals. A distortion includes any shift of whole layers against each other, which so small a cell can exaggerate.", "the_site_in_the_clean_stack_in_HSE06": {"atoms": [{"atom": "O252", "bonds_angstrom": ["Si 1.608", "Si 1.609"], "bond_angles_degrees": [122.9], "iao_charge": -0.91}], "distances_between_its_neighbours_angstrom": [2.83]}, "band_edges_eV": {"HSE06": {"4H-SiC": {"valence": 0.0, "conduction": 3.13}, "amorphous SiO₂": {"valence": -2.51, "conduction": 4.96}}, "HISS": {"4H-SiC": {"valence": 0.0, "conduction": 3.67}, "amorphous SiO₂": {"valence": -2.88, "conduction": 5.66}}, "TASK": {"4H-SiC": {"valence": 0.0, "conduction": 2.96}, "amorphous SiO₂": {"valence": -2.29, "conduction": 6.2}}, "r²SCAN": {"4H-SiC": {"valence": 0.0, "conduction": 2.6}, "amorphous SiO₂": {"valence": -2.09, "conduction": 4.27}}, "G₀W₀ from HSE06, in the bulk crystal, on HSE06's scale, with no like correction to the defect's levels": {"known_error": "G₀W₀'s edges aren't shown to be better than the hybrids'. It has no vertex terms or vibrations, its gap of Si is 1.41 eV, or 26% over the 1.12 measured at room temperature, and a start from r²SCAN made seven crystals' gaps 6 to 15% narrower.", "4H-SiC": {"valence": -0.68, "conduction": 3.01}}}, "lowest held charges as the Fermi level rises through the gap of 4H-SiC": {"HSE06": ["0"], "HISS": ["0"], "TASK": ["0"], "r²SCAN": ["0"]}, "charge_transition_levels": [{"charges": "+2/+1", "eV": {"HSE06": 0.58, "HISS": 0.85, "TASK": 0.04, "r²SCAN": 0.06}, "against 4H-SiC": {"in the gap": ["HSE06", "HISS", "TASK", "r²SCAN"]}, "in_HSE06": {"both_charges_can_be_the_lowest": false, "mass_weighted_distortion_angstrom_root_u": 3.5, "from the edges of 4H-SiC, eV": {"over_valence": 0.58, "under_conduction": 2.56}, "from the edges of amorphous SiO₂, eV": {"over_valence": 3.09, "under_conduction": 4.38}, "at the fixed atoms of charge +2": {"vertical_level_eV": 3.04, "relaxation_energy_eV": 2.47}, "eV in a cell of twice the area": 0.57}}, {"charges": "+2/0", "eV": {"HSE06": -0.45, "HISS": -0.18, "TASK": -0.92, "r²SCAN": -0.87}, "against 4H-SiC": {"under the valence edge": ["HSE06", "HISS", "TASK", "r²SCAN"]}, "in_HSE06": {"both_charges_can_be_the_lowest": true, "mass_weighted_distortion_angstrom_root_u": 9.4, "note": "The two charges differ in their bonds, so the distortion and any relaxation energy include that rebonding, which may have a barrier.", "from the edges of 4H-SiC, eV": {"over_valence": -0.45, "under_conduction": 3.58}, "from the edges of amorphous SiO₂, eV": {"over_valence": 2.07, "under_conduction": 5.4}, "eV in a cell of twice the area": -0.48}}, {"charges": "+1/0", "eV": {"HSE06": -1.47, "HISS": -1.2, "TASK": -1.89, "r²SCAN": -1.81}, "against 4H-SiC": {"under the valence edge": ["HSE06", "HISS", "TASK", "r²SCAN"]}, "in_HSE06": {"both_charges_can_be_the_lowest": false, "mass_weighted_distortion_angstrom_root_u": 8.3, "note": "The two charges differ in their bonds, so the distortion and any relaxation energy include that rebonding, which may have a barrier.", "from the edges of 4H-SiC, eV": {"over_valence": -1.47, "under_conduction": 4.61}, "from the edges of amorphous SiO₂, eV": {"over_valence": 1.04, "under_conduction": 6.43}, "at the fixed atoms of charge +1": {"vertical_level_eV": 3.53, "relaxation_energy_eV": 5.0}, "eV in a cell of twice the area": -1.52}}], "U = E(q+1) + E(q−1) − 2E(q), in eV, by q": {"+1": {"HSE06": -2.05, "HISS": -2.06, "TASK": -1.93, "r²SCAN": -1.87}}, "charge_states": [{"charge": "+2", "formation_energy_eV": {"HSE06": 6.14, "HISS": 6.02, "r²SCAN": 7.13}, "in_HSE06": {"net_spin_moment_mu_B": 0, "atoms": [{"atom": "Si200", "bonds_angstrom": {"O251": 1.573, "O258": 1.595, "O237": 1.629, "O222": 1.802}, "bond_angles_degrees": [85.3, 107.6, 108.7, 111.3, 115.6, 126.4], "iao_charge": 1.79, "iao_charge_in_the_clean_stack": 1.84}, {"atom": "Si193", "bonds_angstrom": {"O224": 1.543, "O250": 1.56, "O241": 1.567}, "bond_angles_degrees": [117.2, 119.4, 123.2], "iao_charge": 1.9, "iao_charge_in_the_clean_stack": 1.84}], "distances_across_the_defect_angstrom": {"Si200–Si193": 4.07}, "new_bonds_angstrom": {"Si200–O222": 1.8}, "largest_move_of_a_host_atom_angstrom": {"within 5 Å": 1.1, "beyond": 0.21}, "localised_orbitals": [{"eV": 2.39, "spin": "both", "filling": 0.0, "share_on_the_near_atoms": 0.91, "largest_shares": {"Si193": 0.45, "O224": 0.12, "O241": 0.1, "O250": 0.1}}, {"eV": 3.4, "spin": "both", "filling": 0.0, "share_on_the_near_atoms": 0.83, "largest_shares": {"Si193": 0.45, "O224": 0.12, "O241": 0.12, "O250": 0.1}}], "included_correction_for_periodic_images_eV": 0.54, "near_atoms_angstrom": {"Si193": [-1.29, 1.29, -0.71], "O224": [-0.43, 2.35, 0.02], "O241": [-2.42, 0.47, 0.0], "O258": [1.12, -0.81, 2.24], "O237": [-1.08, -2.12, 1.3], "Si200": [-0.43, -1.15, 2.43], "O250": [-1.11, 1.09, -2.25], "O251": [-1.23, 0.2, 2.56], "Si204": [0.37, 3.82, -0.15], "Si213": [-3.8, -0.17, -0.74], "O219": [2.59, -1.99, -2.1], "O244": [1.8, 3.51, 0.42], "Si197": [1.83, -0.22, 3.61], "Si195": [-2.52, 0.96, -3.14], "O249": [-3.44, -0.09, -2.32], "Si215": [-2.7, 0.37, 3.26], "Si201": [-1.82, -3.16, 2.32], "O222": [-1.13, -2.31, 3.62]}}, "change of HSE06's formation energy in a cell of twice the area, eV": 0.07}, {"charge": "+1", "formation_energy_eV": {"HSE06": 6.72, "HISS": 6.87, "r²SCAN": 7.19}, "in_HSE06": {"net_spin_moment_mu_B": 1, "atoms": [{"atom": "Si200", "bonds_angstrom": {"O251": 1.569, "O258": 1.592, "O237": 1.617, "O222": 1.847}, "bond_angles_degrees": [84.5, 105.0, 109.2, 115.4, 118.7, 122.0], "iao_charge": 1.79, "iao_charge_in_the_clean_stack": 1.84}, {"atom": "Si193", "bonds_angstrom": {"O224": 1.62, "O250": 1.623, "O241": 1.642}, "bond_angles_degrees": [107.5, 107.6, 110.6], "iao_charge": 1.4, "iao_charge_in_the_clean_stack": 1.84}], "distances_across_the_defect_angstrom": {"Si200–Si193": 3.62}, "new_bonds_angstrom": {"Si200–O222": 1.85}, "largest_move_of_a_host_atom_angstrom": {"within 5 Å": 1.03, "beyond": 0.22}, "hirshfeld_spins": {"Si193": 0.68}, "hyperfine_couplings_MHz": [{"atom": "Si193", "isotope": "Si-29", "isotropic": -1116.6, "principal_values": [-1231.6, -1059.3, -1058.8]}, {"atom": "O241", "isotope": "O-17", "isotropic": -80.3, "principal_values": [-100.2, -70.8, -70.0]}, {"atom": "O224", "isotope": "O-17", "isotropic": -76.7, "principal_values": [-99.1, -66.1, -64.9]}, {"atom": "O250", "isotope": "O-17", "isotropic": -73.5, "principal_values": [-88.8, -66.3, -65.5]}], "localised_orbitals": [{"eV": -0.19, "spin": "up", "filling": 1.0, "share_on_the_near_atoms": 0.96, "largest_shares": {"Si193": 0.62, "O224": 0.1}}, {"eV": 3.15, "spin": "down", "filling": 0.0, "share_on_the_near_atoms": 0.85, "largest_shares": {"Si193": 0.49}}], "included_correction_for_periodic_images_eV": 0.04, "near_atoms_angstrom": {"Si193": [-0.94, 0.91, -0.59], "O241": [-2.39, 0.43, 0.01], "O224": [-0.59, 2.41, -0.09], "O250": [-1.06, 0.95, -2.21], "O258": [1.12, -0.84, 2.25], "Si200": [-0.44, -1.15, 2.35], "O237": [-1.1, -2.16, 1.28], "O251": [-1.22, 0.2, 2.57], "Si204": [0.3, 3.76, -0.19], "Si213": [-3.74, -0.12, -0.7], "O219": [2.59, -1.96, -2.14], "O244": [1.76, 3.45, 0.4], "Si195": [-2.45, 0.97, -3.04], "Si197": [1.81, -0.23, 3.6], "O249": [-3.49, -0.03, -2.3], "Si215": [-2.7, 0.36, 3.25], "Si201": [-1.82, -3.19, 2.32], "O222": [-1.13, -2.31, 3.61]}}, "change of HSE06's formation energy in a cell of twice the area, eV": 0.06}, {"charge": "0", "formation_energy_eV": {"HSE06": 5.24, "HISS": 5.67, "r²SCAN": 5.39}, "in_HSE06": {"net_spin_moment_mu_B": 0, "atoms": [{"atom": "Si200", "bonds_angstrom": {"O251": 1.618, "O237": 1.634, "O258": 1.639, "Si193": 2.354}, "bond_angles_degrees": [98.3, 100.8, 103.9, 109.8, 114.5, 125.2], "iao_charge": 1.39, "iao_charge_in_the_clean_stack": 1.84}, {"atom": "Si193", "bonds_angstrom": {"O224": 1.607, "O250": 1.634, "O241": 1.642, "Si200": 2.354}, "bond_angles_degrees": [89.3, 104.2, 105.0, 107.9, 112.9, 135.8], "iao_charge": 1.41, "iao_charge_in_the_clean_stack": 1.84}], "distances_across_the_defect_angstrom": {"Si200–Si193": 2.35}, "new_bonds_angstrom": {"Si193–Si200": 2.35}, "largest_move_of_a_host_atom_angstrom": {"within 5 Å": 0.31, "beyond": 0.21}, "included_correction_for_periodic_images_eV": 0.0, "near_atoms_angstrom": {"Si193": [-1.05, 0.82, -0.41], "Si200": [-0.28, -0.53, 1.36], "O224": [-0.57, 2.32, -0.13], "O258": [1.23, -0.48, 2.0], "O250": [-1.11, 0.68, -2.04], "O237": [-0.91, -2.03, 1.23], "O241": [-2.59, 0.54, 0.08], "O251": [-1.13, 0.15, 2.56], "Si204": [0.21, 3.73, -0.14], "O219": [2.55, -1.96, -2.17], "O244": [1.67, 3.5, 0.46], "Si195": [-2.46, 0.89, -2.93], "Si197": [1.75, -0.2, 3.52], "Si213": [-3.88, -0.11, -0.64], "Si201": [-1.59, -2.96, 2.38], "Si215": [-2.58, 0.38, 3.22], "O249": [-3.61, -0.04, -2.25]}}, "change of HSE06's formation energy in a cell of twice the area, eV": 0.01}], "to_add_to_HSE06's_formation_energies_eV": {"with O from amorphous SiO₂ that is in equilibrium with the element Si": -4.29}, "agreement_of_the_functionals": {"formation_energies_of_one_sign": "3 of 3"}, "run_times": ["r²SCAN relaxation in our DFT code, 11 runs (279 to 280 atoms): 40 to 570 s each on 16 vCPUs (AMD EPYC, Intel Xeon).", "search of the defect's forms with the learned potential PET-MAD, 2 runs (279 atoms): 220 to 291 s each on 16 vCPUs (Intel Xeon).", "r²SCAN single point with a search for lower states in our DFT code, 4 runs (279 to 280 atoms): 90 to 310 s each on 16 vCPUs (AMD EPYC, Intel Xeon).", "r²SCAN rough single points on the proposed forms in our DFT code, 2 runs (279 atoms): 40 to 82 s each on 16 vCPUs (AMD EPYC).", "relaxations with a learned potential, and not DFT, 6 runs (279 atoms): 9 to 15 s each on one shared H100.", "HSE06 relaxation in our DFT code (280 atoms): 263 s on 16 vCPUs (AMD EPYC).", "HSE06 single point with a search for lower states in our DFT code (280 atoms): 31 s on one H200.", "HSE06 relaxation in our DFT code, 6 runs (279 to 559 atoms): 14 to 74 s each on one H100.", "HSE06 single point with a search for lower states in our DFT code, 5 runs (279 atoms): 536 to 1,711 s each on 32 vCPUs (AMD EPYC, Intel Xeon).", "HISS single point with a search for lower states in our DFT code, 3 runs (279 atoms): 659 to 1,758 s each on 32 vCPUs (AMD EPYC, Intel Xeon).", "HISS single point with a search for lower states in our DFT code (280 atoms): 70 s on one H200.", "TASK single point with a search for lower states in our DFT code, 4 runs (279 to 280 atoms): 89 to 247 s each on 16 vCPUs (AMD EPYC, Intel Xeon).", "HSE06 relaxation in our DFT code (560 atoms): 70 s on one H200."]}